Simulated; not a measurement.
{"formula": "BiPtInO6", "space_group": "P4_2nm", "property": "orbital make-up of the electronic states", "method": {"name": "r²SCAN, with Löwdin's projections of the states", "program": "our DFT code", "known_error": "In our tests on 61 crystals, our DFT code and VASP agreed within 0.05 eV on a centre and 1 point on a share nine times in ten, but another choice of orbitals often changes a share by 10 to 60% of itself, and typically moves a centre by 0.1 eV, or by 0.3 for an early metal's d and 0.7 for a metal's p."}, "notes": ["Our DFT code projects the states on free atoms' orbitals, made orthogonal by Löwdin's method, and our own script averages over energy, so counts and shares are approximate.", "A shell's centre is the mean energy of the middle 80% of its filled states, over all its element's atoms, and its marks are the means around their 10% and 90% points. Its count includes its share of the bonds, so a formally empty shell has one too.", "What a shell has below the lowest energy that is counted, as in the 2s bands of N, O and F, is left out, so its count can be short.", "Energies are from the Fermi level, and states are counted down to −12 eV, or −17 for Bi 6s and In 5s. A shell may have gaps between its marks, so its centre is a mean and needn't be a level. Weight in a distant band can pull a mark far out, and the centre too.", "Densities of states are of both spins, and are converged to about 5%, except beside narrow peaks and in dips. Those at the Fermi level are averaged over about 0.1 eV, so beside a steep edge they take in its tail.", "The rest of the states lies in shells that aren't named, such as most elements' outer s, or in no orbital, as between the atoms. Most metals' empty p shells aren't projected on, so their neighbours' counts and shares take in part of that weight.", "These states are calculated without spin–orbit coupling, which would split Bi 6p, In 5p and Pt 5d."], "caution": "The crystal's structure or ground state is in some doubt; see the notes after the results.", "structure": {"cell": {"a": 4.788, "c": 9.829}, "sites": [["Bi", "2a", 0, 0, 0], ["Pt", "2a", 0, 0, 0.3343], ["In", "2a", 0, 0, 0.6691], ["O", "4c", 0.1858, 0.1858, 0.4937], ["O", "4c", 0.1854, 0.1854, 0.1765], ["O", "4c", 0.2037, 0.2037, 0.835]], "relaxed_in": "r²SCAN", "starting_structure": "a calculated one from the Alexandria database"}, "values": {"filled_shells": {"Bi 6s": {"electrons_per_atom": 1.1, "centre_eV": -9.76, "lower_mark_eV": -10.4, "upper_mark_eV": -4.9}, "Bi 6p": {"electrons_per_atom": 1.1, "centre_eV": -4.93, "lower_mark_eV": -6.9, "upper_mark_eV": -2.1}, "Pt 5d": {"electrons_per_atom": 7.5, "centre_eV": -3.86, "lower_mark_eV": -6.7, "upper_mark_eV": -0.5}, "In 5s": {"electrons_per_atom": 0.5, "centre_eV": -5.88, "lower_mark_eV": -7.4, "upper_mark_eV": -2.7}, "In 5p": {"electrons_per_atom": 0.7, "centre_eV": -4.18, "lower_mark_eV": -6.7, "upper_mark_eV": -1.6}, "O 2p": {"electrons_per_atom": 4.9, "centre_eV": -3.37, "lower_mark_eV": -6.5, "upper_mark_eV": -1.1}}, "states_at_the_fermi_level_per_eV_per_atom": null, "mean_states_per_eV_per_atom_in_ranges_from_the_fermi_level": {"−1.5 to 0 eV": 0.46, "−0.3 to 0 eV": 0.38, "0 to 0.3 eV": 0.013, "0 to 1.5 eV": 0.1}, "shares_at_the_fermi_level_percent": {"O 2p": 63, "Pt 5d": 34, "Bi 6s": 1, "the rest": 1}, "states_at_the_fermi_level_per_eV_per_atom_of_its_element": null}, "ground_state": {"method": "r²SCAN", "program": "our DFT code", "energy_above_hull_meV_per_atom": 79, "magnetic_order": "none"}, "notes_on_the_results": {"notes": ["No value is given for the states at the Fermi level, since the states vary too steeply with energy there for an average to describe them.", "Within 1.5 eV of the Fermi level the density of states, per eV and atom and averaged over about 0.1 eV, is highest (0.91) at the lower end of that range. Within 1.5 eV of the Fermi level it is lowest (0.016) at +0.15 eV.", "The remaining notes are on the crystal's structure and ground state.", "The ground state's bands, in r²SCAN, touch or overlap only slightly, and that functional can close a real gap."]}, "run_times": {"this_property": ["Our DFT code, r²SCAN single point with density of states (18 atoms, 256 k-points, 1,372-point k-mesh for the density of states): 42 s on 16 vCPUs (AMD EPYC)."]}}